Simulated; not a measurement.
{"formula": "CsSmGeS4", "space_group": "P2_12_12_1", "property": "dielectric response", "method": {"name": "r²SCAN perturbation theory for the field, and r²SCAN+rVV10 finite displacements for the vibrations, at 0 K", "program": "our DFT code", "known_error": "In our tests against measurements, in r²SCAN, electronic permittivities of main-group and closed-shell compounds were typically 4% too high (65 crystals), and static ones under 20 were 4% off (85, mostly measured at room temperature), but no tested crystal had 4f in the core without being an oxide."}, "notes": ["The indices and the reflectance, at normal incidence, hold well below the gap and above the vibrations, and the polarisability is by Clausius and Mossotti's relation. A single permittivity is a mean over directions, and the single index and the reflectance follow from the mean electronic permittivity. The principal indices are listed lowest first, and the birefringence is their spread.", "Tensors have x along a and y in the plane of a and b, and a Born tensor is that of the atom at its site's listed position, with a row for each direction of the field. An element's sites are numbered in the structure's order.", "The listed frequencies are harmonic, at Γ and transverse, with each degenerate set given once. Stability away from Γ wasn't calculated.", "The static permittivity is for a cell that keeps its shape, so it leaves out any part from a piezoelectric strain.", "The remaining notes are on the crystal's structure and ground state.", "Sm is calculated as trivalent, with its 4f electrons held in the core, so their moment and levels are left out. Its PAW file is pslibrary's, regenerated with an added f projector that was set by agreement with VASP.", "Sm's empty 4f level may really lie below the conduction band, and narrow the gap.", "The gap in r²SCAN+rVV10 is usually too narrow, unless a real 4f level lies inside it."], "caution": "Some of these results are doubtful; see the notes after them.", "values": {"static_permittivity": 9.18, "electronic_permittivity": 4.52, "ionic_permittivity": 4.67, "refractive_index": 2.13, "principal_refractive_indices": [1.975, 2.177, 2.216], "birefringence": 0.241, "reflectance_below_the_gap": 0.13, "electronic_polarisability_Å3_per_formula_unit": 25.0, "static_permittivity_tensor": [[11.5, 0, 0], [0, 9.58, 0], [0, 0, 6.44]], "electronic_permittivity_tensor": [[4.91, 0, 0], [0, 4.74, 0], [0, 0, 3.9]], "born_charges_e": [{"site": "Cs", "mean": 1.45, "tensor": [[1.17, 0.01, 0], [0.01, 1.27, 0.03], [0, 0.05, 1.89]]}, {"site": "Sm", "mean": 3.42, "tensor": [[4.41, -0.03, -0.19], [-0.03, 3.64, 0.07], [0.07, -0.16, 2.21]]}, {"site": "Ge", "mean": 2.36, "tensor": [[2.97, -0.05, -0.03], [-0.01, 2.53, 0.38], [0.29, 0.05, 1.6]]}, {"site": "S1", "mean": -1.76, "tensor": [[-2.32, 0.08, -0.13], [0.1, -1.18, -0.04], [-0.28, -0.08, -1.79]]}, {"site": "S2", "mean": -1.79, "tensor": [[-1.94, 0.02, 0], [-0.07, -2.14, 0.22], [0.03, 0.07, -1.3]]}, {"site": "S3", "mean": -1.83, "tensor": [[-1.97, 0.02, 0.21], [0.1, -2.31, -0.33], [0.11, -0.19, -1.22]]}, {"site": "S4", "mean": -1.84, "tensor": [[-2.31, -0.4, 0.19], [-0.39, -1.81, -0.38], [0.12, -0.19, -1.4]]}], "infrared_active_frequencies_cm-1": [19, 37, 39, 40, 41, 48, 51, 52, 68, 76, 82, 82, 82, 84, 85, 97, 107, 108, 111, 124, 127, 130, 140, 141, 141, 145, 145, 153, 154, 155, 175, 184, 185, 195, 200, 208, 208, 217, 217, 234, 235, 236, 243, 248, 254, 263, 274, 278, 376, 377, 378, 378, 380, 381, 401, 409, 412, 418, 422, 425], "permittivity_that_each_adds": [0.0, 0.59, 0.0, 0.01, 0.0, 0.02, 0.0, 0.1, 0.0, 0.01, 0.03, 0.01, 0.09, 0.36, 0.0, 0.7, 0.0, 0.01, 0.04, 0.1, 0.13, 0.01, 0.01, 0.23, 0.0, 0.45, 0.01, 0.02, 0.0, 0.0, 0.01, 0.01, 0.0, 0.23, 0.21, 0.0, 0.05, 0.01, 0.01, 0.04, 0.06, 0.46, 0.05, 0.08, 0.06, 0.01, 0.04, 0.01, 0.09, 0.01, 0.0, 0.06, 0.0, 0.0, 0.02, 0.05, 0.09, 0.03, 0.0, 0.02], "other_optical_frequencies_cm-1": [23, 31, 54, 63, 78, 84, 98, 114, 130, 140, 155, 174, 195, 199, 234, 242, 261, 375, 378, 401, 418], "highest_polar_longitudinal_frequency_cm-1": 435}, "structure": {"cell": {"a": 6.478, "b": 6.766, "c": 17.681}, "sites": [["Cs", "4a", 0.0069, 0.0087, 0.0314], ["Sm", "4a", 0.2067, 0.0168, 0.7729], ["Ge", "4a", 0.2094, 0.5175, 0.1647], ["S", "4a", 0.0596, 0.0144, 0.4095], ["S", "4a", 0.0613, 0.2443, 0.6447], ["S", "4a", 0.0995, 0.7527, 0.6525], ["S", "4a", 0.106, 0.5763, 0.2818]], "relaxed_in": "r²SCAN+rVV10", "starting_structure": "a calculated one from the Materials Project"}, "ground_state": {"method": "r²SCAN+rVV10", "program": "our DFT code", "energy_above_hull_meV_per_atom": 0, "magnetic_order_without_4f_moments": "none"}, "notes_on_the_results": {"notes": ["Of the 4.67 that the ions add to the mean permittivity, 0.70 comes from the vibration at 97 cm⁻¹ (kinetic energy 48% S, 30% Sm and 20% Ge), 0.59 from that at 37 cm⁻¹ (70% Cs and 16% Sm) and 0.46 from that at 236 cm⁻¹ (80% S and 16% Ge). The polar vibrations' mean frequency, weighted by what each adds and taken over inverse squares, is 81 cm⁻¹.", "The lowest optical vibration's kinetic energy is 44% Sm, 35% S and 20% Ge, and the highest one's 65% S and 34% Ge.", "The lowest frequency is too near zero to tell whether the crystal would distort, since for such a vibration a real one under 20 cm⁻¹ can't be told from an imaginary one."]}, "run_times": {"this_property": ["Our DFT code, r²SCAN+rVV10 finite-difference Γ-point phonons with their ground state (28 atoms, 18 k-points): 70 min on 16 vCPUs (Intel Xeon).", "Our DFT code, r²SCAN DFPT permittivity and Born charges with their ground state (28 atoms, 18 k-points, 4×4×4 k-mesh for the field's response in a reduced basis): 12 min on 16 vCPUs (Intel Xeon).", "Together these used 22 vCPU-hours."]}}